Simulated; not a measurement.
{"formula": "C13H11BrN2O", "space_group": "P-1", "property": "effective masses", "method": {"name": "r²SCAN+rVV10 without spin–orbit coupling or phonons, as the bare bands' conductivity masses, averaged over each edge's carriers at 300 K", "program": "The DFT code and BoltzTraP2 26.3.1"}, "notes": ["A carrier's mass is the harmonic mean over directions.", "The distance to the next band is the least at one k-point, among the states within 0.1 eV of the edge.", "A density-of-states mass gives the effective density of states at 300 K, and can lie under the conductivity mass where a band isn't parabolic.", "Coordinates of k are in the reciprocal axes of the conventional cell.", "The remaining notes are on the crystal's structure and ground state.", "In a crystal of molecules, the gap in r²SCAN+rVV10 was typically 35 to 45% narrower than by G₀W₀ in our tests."], "values": {"electron_mass_mₑ": 12, "electron_masses_by_direction_mₑ": {"at 20° from [110]": 6.8, "at 19° from a": 13, "at 9° from [011]": 33}, "electron_density_of_states_mass_mₑ": 9.0, "effective_density_of_conduction_states_at_300_K_per_cm3": 6.8e+20, "conduction_bottom_at": "near k = (0.17, 0.29, 0.11)", "distance_to_the_next_conduction_band_eV": 0.02, "hole_mass_mₑ": 5.4, "hole_masses_by_direction_mₑ": {"at 6° from a": 2.7, "at 8° from [1−11]": 6.6, "at 27° from [011]": 30}, "hole_density_of_states_mass_mₑ": 4.3, "effective_density_of_valence_states_at_300_K_per_cm3": 2.2e+20, "valence_top_at": "zone-boundary point k = (−0.5, 0.5, 0.5)", "distance_to_the_next_valence_band_eV": 0.01}, "structure": {"cell": {"a": 4.296, "b": 9.325, "c": 13.948, "alpha": 92.23, "beta": 95.17, "gamma": 95.02}, "sites": [["C", "2i", 0.0567, 0.1989, 0.2718], ["C", "2i", 0.0822, 0.7715, 0.5376], ["C", "2i", 0.1311, 0.3285, 0.428], ["C", "2i", 0.1546, 0.902, 0.6913], ["C", "2i", 0.2055, 0.3148, 0.3325], ["C", "2i", 0.2236, 0.8877, 0.5966], ["C", "2i", 0.2742, 0.8771, 0.0764], ["C", "2i", 0.2812, 0.8342, 0.1707], ["C", "2i", 0.2744, 0.4817, 0.8223], ["C", "2i", 0.4174, 0.7965, 0.0103], ["C", "2i", 0.4355, 0.417, 0.297], ["C", "2i", 0.4366, 0.3561, 0.8619], ["C", "2i", 0.4331, 0.3216, 0.958], ["H", "2i", 0.1045, 0.4405, 0.7621], ["H", "2i", 0.1579, 0.9714, 0.0568], ["H", "2i", 0.1471, 0.5302, 0.8777], ["H", "2i", 0.1696, 0.8945, 0.2242], ["H", "2i", 0.2426, 0.4185, 0.4739], ["H", "2i", 0.2765, 0.2689, 0.1697], ["H", "2i", 0.2671, 0.9909, 0.7379], ["H", "2i", 0.3126, 0.3858, 1.0069], ["H", "2i", 0.3911, 0.966, 0.5695], ["H", "2i", 0.4106, 0.8248, 0.9356], ["H", "2i", 0.4441, 0.4997, 0.6519], ["O", "2i", 0.1175, 0.1842, 0.1797], ["N", "2i", 0.42, 0.7199, 0.2015], ["N", "2i", 0.4981, 0.4095, 0.2087], ["Br", "2i", 0.1977, 0.7474, 0.4099]], "relaxed_in": "r²SCAN+rVV10", "starting_structure": "a measured one from the Crystallography Open Database"}, "ground_state": {"method": "r²SCAN+rVV10", "program": "dft", "energy_above_hull_meV_per_atom": 266, "magnetic_order": "none"}, "notes_on_the_results": {"notes": ["The remaining notes are on the crystal's structure and ground state.", "Its volume ends 8% smaller than in the measured structure from which it began. The calculation leaves out thermal and zero-point expansion."], "on_the_method": {"known_error": "We have no test on crystals of molecules or on bands as narrow as its electrons' and holes', whose masses depend strongly on the functional, and whose real carriers often hop as small polarons."}}, "run_times": {"this_property": ["r²SCAN+rVV10 single point with band energies, 5 runs (56 atoms, 20 k-points): from 4 s (bands at 1 k-point) to 89 s (bands at 320 k-points) on 16 vCPUs, summing to 2.6 min.", "BoltzTraP2, band interpolation and Boltzmann transport (56 atoms, 4 bands, 320 irreducible k-points): 3 s on 4 vCPUs (AMD EPYC).", "Together these used 42 vCPU-minutes."]}}